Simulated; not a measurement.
{"material": "an amorphous solid of 70.0% TeO₂, 20.0% WO₃, 10.0% La₂O₃ by moles", "nominal_atomic_percent": {"La": 5.88, "O": 67.65, "Te": 20.59, "W": 5.88}, "how_its_cells_were_made": "The learned potential PET-MAD-S 1.6 cooled 6 melts of about 102 atoms (starting temperature 2700 to 3000 K) at 60 to 67 K/ps, with its pressure corrected to DFT's, to 45% of their starting temperature, and then to 300 K in a few ps. VASP, in r²SCAN+rVV10 without spin, then relaxed each glass's atoms and volume at 0 K. Springs kept the hot anions from pairing. So fast a quench leaves more disorder than a real glass has, and the composition may really crystallise or unmix.", "cell": "Number 3 of 6. One cell's values scatter about the glass's.", "atoms_in_the_cell": {"La": 6, "O": 69, "Te": 21, "W": 6}, "structure": {"method": "A learned potential's quench, last relaxed in r²SCAN+rVV10 by our DFT code.", "cubic_cell_side_angstrom": 11.79, "positions_angstrom": {"La": [[5.09, 4.76, 6.07], [1.81, 0.83, 2.03], [6.97, 0.29, 11.49], [5.75, 10.9, 8.03], [6.27, 6.68, 1.62], [8.57, 6.63, 10.44]], "O": [[1.83, 0.04, 7.59], [8.99, 10.89, 0.36], [9.77, 9.46, 6.93], [0.41, 4.02, 7.55], [11.37, 9.87, 11.69], [2.78, 0.04, 3.99], [4.45, 5.05, 1.17], [9.8, 8.9, 9.52], [4.11, 0.78, 8.84], [10.43, 11.49, 5.3], [4.75, 1.34, 11.59], [1.71, 8.13, 0.16], [10.44, 5.72, 9.11], [5.71, 5.93, 8.38], [4.91, 8.56, 1.49], [9.6, 7.3, 5.24], [1.75, 9.04, 2.74], [0.54, 6.66, 2.5], [2.41, 2.58, 9.88], [9.78, 1.4, 2.67], [11.34, 3.26, 9.95], [7.94, 6.67, 3.2], [7.98, 2.34, 0.34], [1.43, 9.82, 5.35], [10.53, 7.57, 11.76], [8.13, 8.26, 0.48], [6.97, 2.81, 4.78], [5.06, 10.73, 10.36], [5.13, 5.41, 3.62], [6.22, 11.09, 1.72], [6.83, 9.09, 6.02], [4.34, 10.72, 6.02], [10.29, 5.24, 3.19], [2.82, 4.8, 6.72], [5.24, 0.64, 3.95], [2.05, 7.13, 5.36], [7.88, 0.42, 4.82], [8.16, 11.19, 7.1], [6.95, 3.62, 7.24], [8.04, 5.2, 0.57], [8.29, 7.3, 7.89], [3.02, 2.88, 1.95], [0.54, 1.65, 0.24], [0.52, 2.03, 3.78], [7.89, 4.45, 9.6], [5.71, 2.98, 2.46], [9.89, 5.27, 6.69], [3.98, 3.16, 4.58], [3.44, 11.01, 1.08], [10.51, 11.56, 8.9], [5.94, 1.11, 6.68], [0.44, 4.94, 4.98], [1.51, 9.9, 9.72], [5.38, 3.93, 10.64], [2.74, 9.01, 7.43], [1.86, 5.42, 0.57], [6.12, 8.5, 8.55], [10.02, 2.45, 5.2], [7.03, 6.22, 5.89], [6.1, 6.86, 10.93], [4.7, 7.39, 6.42], [6.85, 1.87, 9.41], [2.52, 5.14, 3.25], [7.8, 10.85, 9.51], [3.48, 5.77, 10.3], [0.11, 11.28, 3.16], [4.63, 3.37, 8.15], [9.93, 9.26, 2.44], [10.37, 3.57, 0.66]], "Te": [[4.8, 7.08, 9.63], [8.83, 5.67, 4.45], [3.86, 0.62, 5.34], [3.39, 4.3, 11.53], [0.45, 4.8, 3.07], [10.73, 2.05, 11.25], [1.14, 10.17, 7.87], [10.45, 4.02, 8.26], [0.25, 8.39, 10.72], [0.28, 9.51, 3.78], [8.62, 3.67, 1.45], [3.1, 8.71, 5.54], [7.59, 1.93, 6.43], [1.23, 5.67, 6.57], [6.73, 1.58, 3.27], [3.64, 0.13, 10.76], [10.03, 7.14, 7.15], [8.77, 10.51, 5.38], [4.66, 10.22, 2.3], [3.03, 2.28, 8.2], [2.23, 7.02, 1.64]], "W": [[4.05, 4.01, 3.0], [6.47, 7.62, 6.91], [6.38, 3.56, 9.21], [10.73, 1.26, 4.14], [9.63, 9.26, 0.73], [9.3, 10.37, 8.61]]}}, "density": {"method": "The volume that VASP's r²SCAN+rVV10 gave after the learned potential's quench.", "known_error": "It was 4% from the measured density (root mean square) in 45 oxide glasses and dense films.", "g_per_cm3": 5.8}, "thermal_conductivity": {"method": "Calculated by the harmonic theory of Allen and Feldman, in r²SCAN+rVV10 without spin, by our plane-wave PAW DFT code. That relaxed the cell's atoms again at its volume, to 0.003 eV/Å, and found its force constants by perturbation theory, at 500 eV and Γ. They were interpolated to 4×4×4 wavevectors, with the long-ranged forces of the Born charges. A mode's diffusivity sums its couplings to the others by the heat flux, and we gave that sum's delta function a Gaussian's standard deviation of 0.89 meV, which is four spacings of the lower half of the modes. The modes have Bose–Einstein statistics, and the structure is frozen at every temperature. Anharmonicity, the long free paths of sound waves, any electrons' heat and a film's interfaces are left out.", "known_error": "It usually reads low, and it failed its check on films. For about 55 bulk oxide glasses at room temperature, it gave a median 0.8 of the measured value, and 0.65 to 1.1 for eight in ten. About a quarter of those were measured as diffusivities, which we multiplied by our own heat capacities. For 19 oxide and nitride films the median was 0.8 too, but that range was 0.5 to 1.6, and it predicted the changes between one laboratory's films no better than assuming none. In–Zn and In–Ga–Zn oxides read 0.45 to 0.75, and no oxide of Hf or Zr could be checked. Other temperatures are nearly unchecked, and the cold values can be much lower still, as Si₃N₄'s was at 100 K.", "at_300_k_w_per_m_k": 0.486, "along_x_y_and_z_at_300_k_w_per_m_k": [0.488, 0.458, 0.512], "by_temperature_w_per_m_k": {"100 K": 0.294, "150 K": 0.368, "200 K": 0.42, "250 K": 0.458, "300 K": 0.486, "400 K": 0.523, "500 K": 0.544, "600 K": 0.557}}, "dielectric_response": {"method": "Perturbation theory in r²SCAN+rVV10 by our DFT code, on a shifted 2×2×2 mesh, with the ions' part from the harmonic modes at Γ. One soft mode can dominate that part in a cell.", "known_error": "These weren't themselves checked against measurements. In 356 oxide cells both constants were a median 2% above those of a method in VASP, whose static constant erred by about 25% against measured oxides. That one was 1.6 to 1.8 times too high for five of nine films with much La or Zr, and only 0.4 to 0.6 of the four highest measured constants, those of Nb₂O₅, SrTa₂O₆, LaLuO₃ and a bismuth borate.", "electronic_dielectric_constant": 4.23, "static_dielectric_constant": 23.6, "mean_born_charges_e": {"La": 4.56, "O": -2.16, "Te": 4.22, "W": 5.48}}, "run_times": ["r²SCAN+rVV10 relaxation, perturbation theory with a field and Allen–Feldman sums in our DFT code (102 atoms): 906 s on 16 vCPUs (AMD EPYC)."]}